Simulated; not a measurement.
{"formula": "VCr3Mn4", "space_group": "Pmmm", "property": "magnetic ground state among collinear orders", "method": {"name": "r²SCAN", "program": "dft", "known_error": "On metals of V to Ni other than oxides and halides in our tests, it told rightly whether a magnet has a net moment or is an antiferromagnet in 82 of 96, made strong magnets' net moments 14% too large on average, and gave moments to 13 of 22 that have no magnetic order. Its competing phases and elements may have used any of our builds. Put on one zero, their energies agreed within 0.13 meV per atom in nine of ten, but about one magnetic run in fifty ended in another state."}, "notes": ["The moments are spins alone, and a site's is that within a sphere whose radius is about 0.4 of its atom's shortest bond.", "A label such as Cr1 counts that element's sites, in the structure's order.", "The polarisation is averaged over about 0.1 eV.", "Moments that are too large can reverse the polarisation's sign, as they do in iron.", "In our tests r²SCAN made most magnetic metals' net moments too large, a few by over half. A weak moment can be several times too large, and even a large one may not be real.", "r²SCAN's large moments on Cr or Mn made several metals' volumes over 5% too large in our tests."], "caution": "Some of these results are doubtful; see the notes after them.", "structure": {"cell": {"a": 3.05, "b": 4.277, "c": 8.555}, "sites": [["V", "1a", 0, 0, 0], ["Cr", "1c", 0, 0, 0.5], ["Cr", "2r", 0, 0.5, 0.2522], ["Mn", "1f", 0.5, 0.5, 0], ["Mn", "1h", 0.5, 0.5, 0.5], ["Mn", "2s", 0.5, 0, 0.2469]], "relaxed_in": "r²SCAN", "starting_structure": "a calculated one from the Alexandria database"}, "values": {"magnetic_order": "ferrimagnetic", "kind_of_order_is_decided_in_this_method": true, "net_moment_μB_per_formula_unit": 2.68, "magnetisation_T": 0.28, "site_moments_μB": {"V": -2.06, "Cr1": -2.91, "Cr2": -2.86, "Mn1": 3.45, "Mn2": 3.65, "Mn3": 3.54}, "spin_polarisation_at_fermi_level_percent": 41, "list_of_orders": [{"order": "the ground state's order (spins opposed in all of the Mn3–V pairs at 2.60 Å, all of the Cr2–Mn2 pairs at 2.61 Å, all of the Mn1–V pairs at 2.63 Å and all of the Cr1–Mn2 pairs at 2.63 Å)", "energy_meV_per_magnetic_atom": 0}, {"order": "spins opposed in all of the Mn3–V pairs at 2.60 Å, all of the Cr2–Mn2 pairs at 2.61 Å, all of the Mn1–V pairs at 2.63 Å and none of the Cr1–Mn2 pairs at 2.63 Å", "energy_meV_per_magnetic_atom": 153}, {"order": "spins opposed in all of the Mn3–V pairs at 2.60 Å, half of the Cr2–Mn2 pairs at 2.61 Å, all of the Mn1–V pairs at 2.63 Å and all of the Cr1–Mn2 pairs at 2.63 Å", "energy_meV_per_magnetic_atom": 156}]}, "ground_state": {"method": "r²SCAN", "program": "dft", "energy_above_hull_meV_per_atom": 0}, "notes_on_the_results": {"notes": ["By their coarse meshes of k-points, the list's energies can be several meV off.", "Spins are opposed in all of the Mn3–V pairs at 2.60 Å and in all of the Cr2–Mn2 pairs at 2.61 Å.", "This is the lowest state found from 63 collinear starts. The list's distances and energies, per V or Cr or Mn atom, are from rougher runs with fewer k-points, on the structure relaxed from parallel spins. Some spins of a parallel start turned over by themselves, so there is no relaxed parallel state to compare with. The list leaves out further states, from +184 up.", "It isn't a half-metal: the minority spin has a gap of 0.12 eV, but the Fermi level lies 0.25 eV above it."]}}